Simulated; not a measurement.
{"formula": "RbClO4", "space_group": "Pnma", "property": "Bader charges", "method": {"name": "r²SCAN, with Bader's analysis of the density", "program": "our DFT code", "known_error": "In our tests on over 100 crystals, our DFT code's and VASP's mean charges of an element differed by 0.01 e in the median, and by about 0.3 e at most, in perchlorates, where our DFT code's match a calculation with all the electrons."}, "notes": ["A Bader charge is not an oxidation state: in a salt it's usually smaller, and in an alloy it also counts how the atoms share the space.", "Our own script averages the atoms' charges, and gives any maximum of the density on a bond between two like atoms of a non-metal or metalloid to those atoms.", "The remaining notes are on the crystal's structure and ground state.", "The gap in r²SCAN is typically 20 to 30% too narrow, by our tests."], "values": {"mean_charges_e": {"Rb": 0.92, "Cl": 3.33, "O": -1.06}, "mean_basin_volumes_Å3": {"Rb": 25.7, "Cl": 5.4, "O": 17.0}}, "structure": {"cell": {"a": 9.263, "b": 5.772, "c": 7.482}, "sites": [["Rb", "4c", 0.182, 0.25, 0.1608], ["Cl", "4c", 0.0685, 0.25, 0.6901], ["O", "4c", 0.1859, 0.25, 0.5623], ["O", "4c", 0.4312, 0.25, 0.9005], ["O", "8d", 0.0799, 0.0455, 0.8028]], "relaxed_in": "r²SCAN", "starting_structure": "a measured one from the Crystallography Open Database"}, "ground_state": {"method": "r²SCAN", "program": "our DFT code", "energy_above_hull_meV_per_atom": 19, "magnetic_order": "none"}, "run_times": {"this_property": ["Our DFT code, r²SCAN single point with Bader charges (24 atoms, 96 k-points): 41 s on 4 vCPUs (AMD EPYC)."]}}